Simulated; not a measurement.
{"series": "a molecule that passivates one dangling bond and frees an H atom (at H102, a dangling bond on Si, backed by one Ge, one O and one Si) in a stack of HfO₂/SiO₂ on Si₀.₅Ge₀.₅(001), by the molecule", "what_changes": "the molecule", "about": "These values are gathered from the members' own records, and the series may have further members that aren't given here. A pair of members is compared in the methods that have both. The methods disagree on it if two put it in opposite orders, each by more than any stated margin, and it's otherwise too close to tell if one is within that margin. Signs are counted likewise. A percentage is null where the mean size is within the margin. Agreement between methods doesn't show that they're right.", "quantities": [{"quantity": "the reaction energy between the separated reactants and products, in eV", "methods_and_checks": ["Plane-wave PAW DFT, with waves that fade out about a cutoff of 510 eV and end at 561, the one k-point (¼, ¼, ¼) and 0.01 eV of Gaussian smearing. A learned potential proposed each route, and r²SCAN and HSE06 each relaxed its ends and its elastic band, unless a member's note says otherwise. The other hybrids are single points on HSE06's path, and the other functionals on r²SCAN's. Each member has its own lowest route, so the partner atoms can differ, as well as what the series changes. A route has a start and an end. Each is this route's own local minimum, with the reactants or the products side by side, and their lowest form can lie well under it. A site alone was relaxed once from the clean stack's structure, with no search for lower forms. Against 10 measured activation energies of H₂'s reaction with dangling bonds and of the H's loss, with zero-point terms, HSE06 was 0.35 eV off on average (16% of their size). That missed our marks, but beat predicting no change between like cases. The others' mean misses were: HISS 0.36 eV (17%), r²SCAN 0.39 eV (18%). At the Si and Ge of a channel, its barriers counted from H₂ in the gas were on average 0.33 eV too low (21%), and its energies to free an H atom 0.48 eV too high (18%). Some of the measured barriers count from H₂ dissolved in the oxide, which could move that first error by 0.1 eV (6%) either way. Those are all in Si, SiGe, SiC or SiO₂, and no other material's, passivant's or step's energy was checked."], "members": [{"member": "HCl", "note": "In r²SCAN the H that is given off ends bonded to Si77, and not as a free atom. In r²SCAN the path passes a well of at least 0.33 eV, so it is more than one step, and only one of its tops was climbed. The hybrids' values are single points on r²SCAN's path.", "HSE06": 0.75, "HISS": 0.62, "LC-ωPBE": 0.57, "r²SCAN": 0.62, "r²SCAN+rVV10": 0.39, "RPBE": 1.31}, {"member": "HF", "note": "In HSE06 and r²SCAN the H that is given off ends bonded to Ge84, and not as a free atom. In HSE06 the program warned that an end may lie above its minimum, which would make the barrier from it too low.", "HSE06": -0.03, "HISS": -0.16, "LC-ωPBE": -0.22, "r²SCAN": -0.14, "r²SCAN+rVV10": -0.23, "RPBE": 0.3}, {"member": "H₂", "note": "In HSE06 and r²SCAN the H that is given off ends bonded to Ge84, and not as a free atom.", "HSE06": 1.01, "HISS": 0.92, "LC-ωPBE": 0.87, "r²SCAN": 1.12, "r²SCAN+rVV10": 1.09, "RPBE": 1.27}], "agreement": {"margin": 0.05, "all methods": {"on_each_member's_sign": {"agree": 2, "disagree": 1}, "on_each_pair's_order": {"agree": 2, "disagree": 0, "too_close_to_tell": 1}}, "HISS against HSE06": {"on_each_member's_sign": {"agree": 2, "disagree": 0, "too_close_to_tell": 1}, "on_each_pair's_order": {"agree": 3, "disagree": 0}, "mean_difference": -0.117, "mean_absolute_difference_as_percent_of_the_mean_size": 19.6, "mean_absolute_difference_in_changes_between_members_as_percent_of_their_mean_size": 3.8}, "LC-ωPBE against HSE06": {"on_each_member's_sign": {"agree": 2, "disagree": 0, "too_close_to_tell": 1}, "on_each_pair's_order": {"agree": 3, "disagree": 0}, "mean_difference": -0.17, "mean_absolute_difference_as_percent_of_the_mean_size": 28.5, "mean_absolute_difference_in_changes_between_members_as_percent_of_their_mean_size": 4.8}, "r²SCAN against HSE06": {"on_each_member's_sign": {"agree": 2, "disagree": 0, "too_close_to_tell": 1}, "on_each_pair's_order": {"agree": 3, "disagree": 0}, "mean_difference": -0.0433, "mean_absolute_difference_as_percent_of_the_mean_size": 19.6, "mean_absolute_difference_in_changes_between_members_as_percent_of_their_mean_size": 23.1}, "r²SCAN+rVV10 against HSE06": {"on_each_member's_sign": {"agree": 2, "disagree": 0, "too_close_to_tell": 1}, "on_each_pair's_order": {"agree": 3, "disagree": 0}, "mean_difference": -0.16, "mean_absolute_difference_as_percent_of_the_mean_size": 35.8, "mean_absolute_difference_in_changes_between_members_as_percent_of_their_mean_size": 42.3}, "RPBE against HSE06": {"on_each_member's_sign": {"agree": 2, "disagree": 0, "too_close_to_tell": 1}, "on_each_pair's_order": {"agree": 2, "disagree": 0, "too_close_to_tell": 1}, "mean_difference": 0.383, "mean_absolute_difference_as_percent_of_the_mean_size": 64.2, "mean_absolute_difference_in_changes_between_members_as_percent_of_their_mean_size": 28.8}}}, {"quantity": "the barrier from the start, in eV", "methods_and_checks": ["Plane-wave PAW DFT, with waves that fade out about a cutoff of 510 eV and end at 561, the one k-point (¼, ¼, ¼) and 0.01 eV of Gaussian smearing. A learned potential proposed each route, and r²SCAN and HSE06 each relaxed its ends and its elastic band, unless a member's note says otherwise. The other hybrids are single points on HSE06's path, and the other functionals on r²SCAN's. Each member has its own lowest route, so the partner atoms can differ, as well as what the series changes. A route has a start and an end. Each is this route's own local minimum, with the reactants or the products side by side, and their lowest form can lie well under it. A site alone was relaxed once from the clean stack's structure, with no search for lower forms. Against 10 measured activation energies of H₂'s reaction with dangling bonds and of the H's loss, with zero-point terms, HSE06 was 0.35 eV off on average (16% of their size). That missed our marks, but beat predicting no change between like cases. The others' mean misses were: HISS 0.36 eV (17%), r²SCAN 0.39 eV (18%). At the Si and Ge of a channel, its barriers counted from H₂ in the gas were on average 0.33 eV too low (21%), and its energies to free an H atom 0.48 eV too high (18%). Some of the measured barriers count from H₂ dissolved in the oxide, which could move that first error by 0.1 eV (6%) either way. Those are all in Si, SiGe, SiC or SiO₂, and no other material's, passivant's or step's energy was checked."], "members": [{"member": "HF", "note": "In HSE06 and r²SCAN the H that is given off ends bonded to Ge84, and not as a free atom. In HSE06 the program warned that an end may lie above its minimum, which would make the barrier from it too low.", "HSE06": 1.03, "HISS": 1.22, "LC-ωPBE": 1.47, "r²SCAN": 1.0, "r²SCAN+rVV10": 0.98, "RPBE": 0.87}, {"member": "H₂", "note": "In HSE06 and r²SCAN the H that is given off ends bonded to Ge84, and not as a free atom.", "HSE06": 0.9, "HISS": 1.06, "LC-ωPBE": 1.2, "r²SCAN": 0.85, "r²SCAN+rVV10": 0.85, "RPBE": 0.82}, {"member": "H₂O", "note": "In HSE06 the molecule starts bonded to Hf140, 1.46 eV under the separated parts, so the barrier from the start includes freeing it from there. In HSE06 and r²SCAN the H that is given off ends bonded to Si77, and not as a free atom. In r²SCAN another route's end, with the products placed otherwise, lies 0.71 eV under this one's, so the barrier from there is that much higher. The two paths differ in whether Ge69–Si77 changes, so some of the functionals' spread may come from that. An H lies between its bonds at only one of HSE06's and r²SCAN's tops. So r²SCAN's zero-point terms may not suit the hybrids' barriers, and neither the hybrids' rates nor an isotope ratio is given.", "HSE06": 2.03, "HISS": 2.25, "LC-ωPBE": 2.35, "r²SCAN": 1.94, "r²SCAN+rVV10": 1.93, "RPBE": 1.77}, {"member": "NH₃", "note": "In HSE06 the molecule starts bonded to Hf140, 1.70 eV under the separated parts, so the barrier from the start includes freeing it from there. In HSE06 and r²SCAN the H that is given off ends bonded to Si89, and not as a free atom. In HSE06 the path passes a well of at least 0.42 eV, so it is more than one step, and only one of its tops was climbed.", "HSE06": 2.89, "HISS": 3.07, "LC-ωPBE": 3.05, "r²SCAN": 2.81, "r²SCAN+rVV10": 2.8, "RPBE": 2.92}], "agreement": {"margin": 0.05, "all methods": {"on_each_member's_sign": {"agree": 4, "disagree": 0}, "on_each_pair's_order": {"agree": 5, "disagree": 0, "too_close_to_tell": 1}}, "HISS against HSE06": {"on_each_member's_sign": {"agree": 4, "disagree": 0}, "on_each_pair's_order": {"agree": 6, "disagree": 0}, "mean_difference": 0.187, "mean_absolute_difference_as_percent_of_the_mean_size": 10.9, "mean_absolute_difference_in_changes_between_members_as_percent_of_their_mean_size": 2.7}, "LC-ωPBE against HSE06": {"on_each_member's_sign": {"agree": 4, "disagree": 0}, "on_each_pair's_order": {"agree": 6, "disagree": 0}, "mean_difference": 0.305, "mean_absolute_difference_as_percent_of_the_mean_size": 17.8, "mean_absolute_difference_in_changes_between_members_as_percent_of_their_mean_size": 12.3}, "r²SCAN against HSE06": {"on_each_member's_sign": {"agree": 4, "disagree": 0}, "on_each_pair's_order": {"agree": 6, "disagree": 0}, "mean_difference": -0.0625, "mean_absolute_difference_as_percent_of_the_mean_size": 3.6, "mean_absolute_difference_in_changes_between_members_as_percent_of_their_mean_size": 3.0}, "r²SCAN+rVV10 against HSE06": {"on_each_member's_sign": {"agree": 4, "disagree": 0}, "on_each_pair's_order": {"agree": 6, "disagree": 0}, "mean_difference": -0.0725, "mean_absolute_difference_as_percent_of_the_mean_size": 4.2, "mean_absolute_difference_in_changes_between_members_as_percent_of_their_mean_size": 2.7}, "RPBE against HSE06": {"on_each_member's_sign": {"agree": 4, "disagree": 0}, "on_each_pair's_order": {"agree": 5, "disagree": 0, "too_close_to_tell": 1}, "mean_difference": -0.118, "mean_absolute_difference_as_percent_of_the_mean_size": 7.7, "mean_absolute_difference_in_changes_between_members_as_percent_of_their_mean_size": 13.6}}}, {"quantity": "the reverse barrier, in eV", "methods_and_checks": ["Plane-wave PAW DFT, with waves that fade out about a cutoff of 510 eV and end at 561, the one k-point (¼, ¼, ¼) and 0.01 eV of Gaussian smearing. A learned potential proposed each route, and r²SCAN and HSE06 each relaxed its ends and its elastic band, unless a member's note says otherwise. The other hybrids are single points on HSE06's path, and the other functionals on r²SCAN's. Each member has its own lowest route, so the partner atoms can differ, as well as what the series changes. A route has a start and an end. Each is this route's own local minimum, with the reactants or the products side by side, and their lowest form can lie well under it. A site alone was relaxed once from the clean stack's structure, with no search for lower forms. Against 10 measured activation energies of H₂'s reaction with dangling bonds and of the H's loss, with zero-point terms, HSE06 was 0.35 eV off on average (16% of their size). That missed our marks, but beat predicting no change between like cases. The others' mean misses were: HISS 0.36 eV (17%), r²SCAN 0.39 eV (18%). At the Si and Ge of a channel, its barriers counted from H₂ in the gas were on average 0.33 eV too low (21%), and its energies to free an H atom 0.48 eV too high (18%). Some of the measured barriers count from H₂ dissolved in the oxide, which could move that first error by 0.1 eV (6%) either way. Those are all in Si, SiGe, SiC or SiO₂, and no other material's, passivant's or step's energy was checked."], "members": [{"member": "HF", "note": "In HSE06 and r²SCAN the H that is given off ends bonded to Ge84, and not as a free atom. In HSE06 the program warned that an end may lie above its minimum, which would make the barrier from it too low.", "HSE06": 1.66, "HISS": 1.9, "LC-ωPBE": 2.15, "r²SCAN": 1.73, "r²SCAN+rVV10": 1.7}, {"member": "H₂", "note": "In HSE06 and r²SCAN the H that is given off ends bonded to Ge84, and not as a free atom.", "HSE06": 0.72, "HISS": 0.89, "LC-ωPBE": 1.03, "r²SCAN": 0.67}, {"member": "H₂O", "note": "In HSE06 the molecule starts bonded to Hf140, 1.46 eV under the separated parts, so the barrier from the start includes freeing it from there. In HSE06 and r²SCAN the H that is given off ends bonded to Si77, and not as a free atom. In r²SCAN another route's end, with the products placed otherwise, lies 0.71 eV under this one's, so the barrier from there is that much higher. The two paths differ in whether Ge69–Si77 changes, so some of the functionals' spread may come from that. An H lies between its bonds at only one of HSE06's and r²SCAN's tops. So r²SCAN's zero-point terms may not suit the hybrids' barriers, and neither the hybrids' rates nor an isotope ratio is given.", "HSE06": 0.82, "HISS": 0.83, "LC-ωPBE": 0.82}, {"member": "NH₃", "note": "In HSE06 the molecule starts bonded to Hf140, 1.70 eV under the separated parts, so the barrier from the start includes freeing it from there. In HSE06 and r²SCAN the H that is given off ends bonded to Si89, and not as a free atom. In HSE06 the path passes a well of at least 0.42 eV, so it is more than one step, and only one of its tops was climbed.", "HSE06": 1.49, "HISS": 1.62, "LC-ωPBE": 1.61, "r²SCAN": 1.56, "r²SCAN+rVV10": 1.56, "RPBE": 1.5}], "agreement": {"margin": 0.05, "all methods": {"on_each_member's_sign": {"agree": 4, "disagree": 0}, "on_each_pair's_order": {"agree": 5, "disagree": 1}}, "HISS against HSE06": {"on_each_member's_sign": {"agree": 4, "disagree": 0}, "on_each_pair's_order": {"agree": 5, "disagree": 1}, "mean_difference": 0.138, "mean_absolute_difference_as_percent_of_the_mean_size": 11.7, "mean_absolute_difference_in_changes_between_members_as_percent_of_their_mean_size": 20.9}, "LC-ωPBE against HSE06": {"on_each_member's_sign": {"agree": 4, "disagree": 0}, "on_each_pair's_order": {"agree": 5, "disagree": 1}, "mean_difference": 0.23, "mean_absolute_difference_as_percent_of_the_mean_size": 19.6, "mean_absolute_difference_in_changes_between_members_as_percent_of_their_mean_size": 47.6}, "r²SCAN against HSE06": {"on_each_member's_sign": {"agree": 3, "disagree": 0}, "on_each_pair's_order": {"agree": 3, "disagree": 0}, "mean_difference": 0.03, "mean_absolute_difference_as_percent_of_the_mean_size": 4.9, "mean_absolute_difference_in_changes_between_members_as_percent_of_their_mean_size": 12.8}, "r²SCAN+rVV10 against HSE06": {"on_each_member's_sign": {"agree": 2, "disagree": 0}, "on_each_pair's_order": {"agree": 1, "disagree": 0}, "mean_difference": 0.055, "mean_absolute_difference_as_percent_of_the_mean_size": 3.5, "mean_absolute_difference_in_changes_between_members_as_percent_of_their_mean_size": 17.6}}}, {"quantity": "the reaction energy, in eV", "methods_and_checks": ["Plane-wave PAW DFT, with waves that fade out about a cutoff of 510 eV and end at 561, the one k-point (¼, ¼, ¼) and 0.01 eV of Gaussian smearing. A learned potential proposed each route, and r²SCAN and HSE06 each relaxed its ends and its elastic band, unless a member's note says otherwise. The other hybrids are single points on HSE06's path, and the other functionals on r²SCAN's. Each member has its own lowest route, so the partner atoms can differ, as well as what the series changes. A route has a start and an end. Each is this route's own local minimum, with the reactants or the products side by side, and their lowest form can lie well under it. A site alone was relaxed once from the clean stack's structure, with no search for lower forms. Against 10 measured activation energies of H₂'s reaction with dangling bonds and of the H's loss, with zero-point terms, HSE06 was 0.35 eV off on average (16% of their size). That missed our marks, but beat predicting no change between like cases. The others' mean misses were: HISS 0.36 eV (17%), r²SCAN 0.39 eV (18%). At the Si and Ge of a channel, its barriers counted from H₂ in the gas were on average 0.33 eV too low (21%), and its energies to free an H atom 0.48 eV too high (18%). Some of the measured barriers count from H₂ dissolved in the oxide, which could move that first error by 0.1 eV (6%) either way. Those are all in Si, SiGe, SiC or SiO₂, and no other material's, passivant's or step's energy was checked."], "members": [{"member": "HF", "note": "In HSE06 and r²SCAN the H that is given off ends bonded to Ge84, and not as a free atom. In HSE06 the program warned that an end may lie above its minimum, which would make the barrier from it too low.", "HSE06": -0.63, "HISS": -0.68, "LC-ωPBE": -0.68, "r²SCAN": -0.73, "r²SCAN+rVV10": -0.72}, {"member": "H₂", "note": "In HSE06 and r²SCAN the H that is given off ends bonded to Ge84, and not as a free atom.", "HSE06": 0.18, "HISS": 0.17, "LC-ωPBE": 0.17, "r²SCAN": 0.19}, {"member": "H₂O", "note": "In HSE06 the molecule starts bonded to Hf140, 1.46 eV under the separated parts, so the barrier from the start includes freeing it from there. In HSE06 and r²SCAN the H that is given off ends bonded to Si77, and not as a free atom. In r²SCAN another route's end, with the products placed otherwise, lies 0.71 eV under this one's, so the barrier from there is that much higher. The two paths differ in whether Ge69–Si77 changes, so some of the functionals' spread may come from that. An H lies between its bonds at only one of HSE06's and r²SCAN's tops. So r²SCAN's zero-point terms may not suit the hybrids' barriers, and neither the hybrids' rates nor an isotope ratio is given.", "HSE06": 1.21, "HISS": 1.42, "LC-ωPBE": 1.53}, {"member": "NH₃", "note": "In HSE06 the molecule starts bonded to Hf140, 1.70 eV under the separated parts, so the barrier from the start includes freeing it from there. In HSE06 and r²SCAN the H that is given off ends bonded to Si89, and not as a free atom. In HSE06 the path passes a well of at least 0.42 eV, so it is more than one step, and only one of its tops was climbed.", "HSE06": 1.4, "HISS": 1.45, "LC-ωPBE": 1.43, "r²SCAN": 1.25, "r²SCAN+rVV10": 1.23, "RPBE": 1.42}], "agreement": {"margin": 0.05, "all methods": {"on_each_member's_sign": {"agree": 4, "disagree": 0}, "on_each_pair's_order": {"agree": 5, "disagree": 1}}, "HISS against HSE06": {"on_each_member's_sign": {"agree": 4, "disagree": 0}, "on_each_pair's_order": {"agree": 5, "disagree": 0, "too_close_to_tell": 1}, "mean_difference": 0.05, "mean_absolute_difference_as_percent_of_the_mean_size": 9.4, "mean_absolute_difference_in_changes_between_members_as_percent_of_their_mean_size": 11.8}, "LC-ωPBE against HSE06": {"on_each_member's_sign": {"agree": 4, "disagree": 0}, "on_each_pair's_order": {"agree": 5, "disagree": 1}, "mean_difference": 0.0725, "mean_absolute_difference_as_percent_of_the_mean_size": 12.0, "mean_absolute_difference_in_changes_between_members_as_percent_of_their_mean_size": 16.2}, "r²SCAN against HSE06": {"on_each_member's_sign": {"agree": 3, "disagree": 0}, "on_each_pair's_order": {"agree": 3, "disagree": 0}, "mean_difference": -0.08, "mean_absolute_difference_as_percent_of_the_mean_size": 11.8, "mean_absolute_difference_in_changes_between_members_as_percent_of_their_mean_size": 7.9}, "r²SCAN+rVV10 against HSE06": {"on_each_member's_sign": {"agree": 2, "disagree": 0}, "on_each_pair's_order": {"agree": 1, "disagree": 0}, "mean_difference": -0.13, "mean_absolute_difference_as_percent_of_the_mean_size": 12.8, "mean_absolute_difference_in_changes_between_members_as_percent_of_their_mean_size": 3.9}}}, {"quantity": "the top's height over the separated reactants, with the site neutral, any molecule in the gas and any carrier at the band edge of Si₀.₅Ge₀.₅, in eV", "methods_and_checks": ["Plane-wave PAW DFT, with waves that fade out about a cutoff of 510 eV and end at 561, the one k-point (¼, ¼, ¼) and 0.01 eV of Gaussian smearing. A learned potential proposed each route, and r²SCAN and HSE06 each relaxed its ends and its elastic band, unless a member's note says otherwise. The other hybrids are single points on HSE06's path, and the other functionals on r²SCAN's. Each member has its own lowest route, so the partner atoms can differ, as well as what the series changes. A route has a start and an end. Each is this route's own local minimum, with the reactants or the products side by side, and their lowest form can lie well under it. A site alone was relaxed once from the clean stack's structure, with no search for lower forms. Against 10 measured activation energies of H₂'s reaction with dangling bonds and of the H's loss, with zero-point terms, HSE06 was 0.35 eV off on average (16% of their size). That missed our marks, but beat predicting no change between like cases. The others' mean misses were: HISS 0.36 eV (17%), r²SCAN 0.39 eV (18%). At the Si and Ge of a channel, its barriers counted from H₂ in the gas were on average 0.33 eV too low (21%), and its energies to free an H atom 0.48 eV too high (18%). Some of the measured barriers count from H₂ dissolved in the oxide, which could move that first error by 0.1 eV (6%) either way. Those are all in Si, SiGe, SiC or SiO₂, and no other material's, passivant's or step's energy was checked."], "members": [{"member": "HF", "note": "In HSE06 and r²SCAN the H that is given off ends bonded to Ge84, and not as a free atom. In HSE06 the program warned that an end may lie above its minimum, which would make the barrier from it too low.", "HSE06": 1.01, "HISS": 1.17, "LC-ωPBE": 1.45, "r²SCAN": 0.79, "r²SCAN+rVV10": 0.62, "RPBE": 1.14}, {"member": "H₂", "note": "In HSE06 and r²SCAN the H that is given off ends bonded to Ge84, and not as a free atom.", "HSE06": 1.04, "HISS": 1.16, "LC-ωPBE": 1.33, "r²SCAN": 0.93, "r²SCAN+rVV10": 0.83, "RPBE": 1.18}, {"member": "H₂O", "note": "In HSE06 the molecule starts bonded to Hf140, 1.46 eV under the separated parts, so the barrier from the start includes freeing it from there. In HSE06 and r²SCAN the H that is given off ends bonded to Si77, and not as a free atom. In r²SCAN another route's end, with the products placed otherwise, lies 0.71 eV under this one's, so the barrier from there is that much higher. The two paths differ in whether Ge69–Si77 changes, so some of the functionals' spread may come from that. An H lies between its bonds at only one of HSE06's and r²SCAN's tops. So r²SCAN's zero-point terms may not suit the hybrids' barriers, and neither the hybrids' rates nor an isotope ratio is given.", "HSE06": 0.56, "HISS": 0.66, "LC-ωPBE": 0.85, "r²SCAN": 0.29, "r²SCAN+rVV10": 0.08, "RPBE": 0.79}, {"member": "NH₃", "note": "In HSE06 the molecule starts bonded to Hf140, 1.70 eV under the separated parts, so the barrier from the start includes freeing it from there. In HSE06 and r²SCAN the H that is given off ends bonded to Si89, and not as a free atom. In HSE06 the path passes a well of at least 0.42 eV, so it is more than one step, and only one of its tops was climbed.", "HSE06": 1.19, "HISS": 1.24, "LC-ωPBE": 1.29, "r²SCAN": 0.92, "r²SCAN+rVV10": 0.66, "RPBE": 1.66}], "agreement": {"margin": 0.05, "all methods": {"on_each_member's_sign": {"agree": 4, "disagree": 0}, "on_each_pair's_order": {"agree": 3, "disagree": 3}}, "HISS against HSE06": {"on_each_member's_sign": {"agree": 4, "disagree": 0}, "on_each_pair's_order": {"agree": 5, "disagree": 0, "too_close_to_tell": 1}, "mean_difference": 0.107, "mean_absolute_difference_as_percent_of_the_mean_size": 11.3, "mean_absolute_difference_in_changes_between_members_as_percent_of_their_mean_size": 18.2}, "LC-ωPBE against HSE06": {"on_each_member's_sign": {"agree": 4, "disagree": 0}, "on_each_pair's_order": {"agree": 3, "disagree": 1, "too_close_to_tell": 2}, "mean_difference": 0.28, "mean_absolute_difference_as_percent_of_the_mean_size": 29.5, "mean_absolute_difference_in_changes_between_members_as_percent_of_their_mean_size": 53.1}, "r²SCAN against HSE06": {"on_each_member's_sign": {"agree": 4, "disagree": 0}, "on_each_pair's_order": {"agree": 4, "disagree": 0, "too_close_to_tell": 2}, "mean_difference": -0.217, "mean_absolute_difference_as_percent_of_the_mean_size": 22.9, "mean_absolute_difference_in_changes_between_members_as_percent_of_their_mean_size": 27.6}, "r²SCAN+rVV10 against HSE06": {"on_each_member's_sign": {"agree": 4, "disagree": 0}, "on_each_pair's_order": {"agree": 3, "disagree": 1, "too_close_to_tell": 2}, "mean_difference": -0.403, "mean_absolute_difference_as_percent_of_the_mean_size": 42.4, "mean_absolute_difference_in_changes_between_members_as_percent_of_their_mean_size": 54.7}, "RPBE against HSE06": {"on_each_member's_sign": {"agree": 4, "disagree": 0}, "on_each_pair's_order": {"agree": 5, "disagree": 0, "too_close_to_tell": 1}, "mean_difference": 0.242, "mean_absolute_difference_as_percent_of_the_mean_size": 25.5, "mean_absolute_difference_in_changes_between_members_as_percent_of_their_mean_size": 57.8}}}]}